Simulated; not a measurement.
{"material": "amorphous Al₅₅Si₄₅ oxynitride with 42% N", "nominal_atomic_percent": {"Al": 22.67, "N": 24.68, "O": 34.09, "Si": 18.55}, "how_its_cells_were_made": "The learned potential PET-MAD-S 1.6 cooled 6 melts of about 99 atoms (starting temperature 3600 to 4300 K) at 78 to 94 K/ps, with its pressure corrected to DFT's, to 45% of their starting temperature, and then to 300 K in a few ps. VASP, in r²SCAN+rVV10 without spin, then relaxed each glass's atoms and volume at 0 K. Springs kept the hot anions from pairing. So fast a quench leaves more disorder than a real glass has, and the composition may really crystallise or unmix.", "cells": 6, "density": {"method": "The volume that VASP's r²SCAN+rVV10 gave after the learned potential's quench.", "known_error": "It was 4% from the measured density (root mean square) in 45 oxide glasses and dense films.", "g_per_cm3": 2.98}, "thermal_conductivity": {"method": "Calculated by the harmonic theory of Allen and Feldman, in r²SCAN+rVV10 without spin, by our plane-wave PAW DFT code. That relaxed each cell's atoms again at its volume, to 0.003 eV/Å, and found its force constants by perturbation theory, at 500 eV and Γ. They were interpolated to 4×4×4 wavevectors, with the long-ranged forces of the Born charges. A mode's diffusivity sums its couplings to the others by the heat flux, and we gave that sum's delta function a Gaussian's standard deviation of 1.6 to 1.7 meV, which is four spacings of the lower half of the modes. The modes have Bose–Einstein statistics, and the structure is frozen at every temperature. Anharmonicity, the long free paths of sound waves, any electrons' heat and a film's interfaces are left out.", "known_error": "It usually reads low, and it failed its check on films. For about 55 bulk oxide glasses at room temperature, it gave a median 0.8 of the measured value, and 0.65 to 1.1 for eight in ten. About a quarter of those were measured as diffusivities, which we multiplied by our own heat capacities. For 19 oxide and nitride films the median was 0.8 too, but that range was 0.5 to 1.6, and it predicted the changes between one laboratory's films no better than assuming none. In–Zn and In–Ga–Zn oxides read 0.45 to 0.75, and no oxide of Hf or Zr could be checked. Other temperatures are nearly unchecked, and the cold values can be much lower still, as Si₃N₄'s was at 100 K.", "numerical_tests": "In tests on three to fourteen oxide cells each, other k-points, a higher cutoff or HSE06 moved the value at 300 K by under 2%. Twice the atoms moved Al₂O₃'s by 2%, and SiO₂'s by −1 ± 8%. VASP's force constants, with our own sum, agreed within 3% in two cells.", "cautions": ["Some of these results are doubtful; see the notes after them."], "at_300_k_w_per_m_k": 1.33, "its_standard_error_over_the_cells": 0.03, "by_cell_at_300_k_w_per_m_k": {"1": 1.37, "2": 1.43, "3": 1.36, "4": 1.32, "5": 1.23, "6": 1.25}, "thermal_diffusivity_at_300_k_mm2_per_s": 0.6, "by_temperature_w_per_m_k": {"100 K": 0.513, "150 K": 0.811, "200 K": 1.04, "250 K": 1.2, "300 K": 1.33, "400 K": 1.49, "500 K": 1.59, "600 K": 1.65}, "notes_on_the_results": {"cautions": ["In cells 1, 2, 3 and 4, halving or doubling the Gaussian changes the value at 100 K by 11 to 15%."]}}, "minimum_thermal_conductivity": {"method": "Cahill and Pohl's formula, for comparison, with the speeds of sound from Voigt's averages of VASP's r²SCAN+rVV10 elastic constants. For those a learned potential proposed how the ions follow a strain.", "known_error": "For about 75 oxides and nitrides, the value at 300 K was a median 1.0 times the measured one, and 0.7 to 1.6 for eight in ten. Such cells' Young's moduli average about a fifth under the measured ones, so the speeds are probably a tenth low.", "longitudinal_and_transverse_speeds_km_per_s": [8.64, 4.89], "at_300_k_w_per_m_k": 1.5, "at_high_temperature_w_per_m_k": 2.0}, "thermodynamics": {"method": "Our harmonic sums over the same r²SCAN+rVV10 modes of our DFT code, at constant volume.", "known_error": "They weren't checked against measurements. They leave out anharmonicity, expansion, the glass transition and the configurational entropy.", "heat_capacity_j_per_g_k": {"100 K": 0.203, "150 K": 0.367, "200 K": 0.514, "250 K": 0.639, "300 K": 0.742, "400 K": 0.891, "500 K": 0.987, "600 K": 1.05}, "vibrational_entropy_at_300_k_j_per_k_and_mole_of_atoms": 12.0, "zero_point_energy_mev_per_atom": 100.0}, "vibrations": {"method": "Our sums over the same harmonic r²SCAN+rVV10 modes and Allen–Feldman diffusivities of our DFT code, with the cells pooled. A participation ratio is 1 where all atoms share a mode's energy equally.", "known_error": "They weren't checked against measurements. In four cells of various glasses, VASP's wavenumbers agreed within about 5 cm⁻¹ (root mean square). So small a cell describes the lowest band poorly, and overstates a localised mode's participation ratio.", "columns": ["per cent of the modes", "their mean diffusivity in mm²/s", "per cent of the conductivity at 300 K", "their mean participation ratio at Γ", "per cent of the infrared intensity at Γ, by the Born charges of every cell"], "by_wavenumber_per_cm": {"0 to 100": [1.7, 1.769, 8.2, 0.37, 0.2], "100 to 200": [9.4, 0.852, 21.3, 0.46, 1.2], "200 to 300": [13.5, 0.72, 23.9, 0.48, 2.7], "300 to 400": [13.9, 0.626, 19.3, 0.48, 5.3], "400 to 500": [11.6, 0.506, 11.3, 0.47, 8.5], "500 to 600": [10.4, 0.419, 7.0, 0.42, 9.5], "600 to 700": [9.6, 0.327, 4.1, 0.37, 13.6], "700 to 800": [8.2, 0.23, 2.0, 0.26, 14.9], "800 to 900": [7.8, 0.225, 1.4, 0.21, 19.0], "900 to 1000": [5.9, 0.224, 0.8, 0.15, 11.4], "1000 to 1100": [5.2, 0.209, 0.5, 0.12, 9.2], "1100 to 1200": [2.4, 0.199, 0.2, 0.07, 4.0], "1200 to 1300": [0.3, 0.039, 0.0, 0.02, 0.7]}}, "dielectric_response": {"method": "Perturbation theory in r²SCAN+rVV10 by our DFT code, on a shifted 2×2×2 mesh, with the ions' part from the harmonic modes at Γ. One soft mode can dominate that part in a cell, so these are medians over every cell.", "known_error": "These weren't themselves checked against measurements. In 356 oxide cells both constants were a median 2% above those of a method in VASP, whose static constant erred by about 25% against measured oxides. That one was 1.6 to 1.8 times too high for five of nine films with much La or Zr, and only 0.4 to 0.6 of the four highest measured constants, those of Nb₂O₅, SrTa₂O₆, LaLuO₃ and a bismuth borate.", "electronic_dielectric_constant": 3.23, "static_dielectric_constant": 8.11, "mean_born_charges_e": {"Al": 2.77, "N": -2.25, "O": -1.93, "Si": 3.17}}, "run_times": ["r²SCAN+rVV10 relaxation, perturbation theory with a field and Allen–Feldman sums in our DFT code, 6 runs (97 to 102 atoms): 316 to 429 s each on 16 vCPUs (AMD EPYC)."]}